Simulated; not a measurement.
{"formula": "ZnS", "space_group": "F-43m", "property": "the elastic constants, and the bulk, shear and Young's moduli", "method": {"name": "small strains, starting from the crystal as relaxed in revPBE+D3", "program": "our DFT code", "run_in": "revPBE+D3", "as_run": ["Our DFT code strained the relaxed crystal, in revPBE+D3."], "in_general": "The cell is strained slightly along each independent direction, its atoms are relaxed, and the elastic constants are read from the stresses, in the ground state's own method and magnetic order. The moduli are Hill's means for a dense polycrystal at 0 K. They say how a perfect crystal gives at first, and nothing of when it yields or breaks. Our DFT code, VASP or ABINIT gives the forces and stresses, and our own scripts fit the constants to them. Outside our DFT code they also relax the atoms, and they correct VASP's stress for its cutoff."}, "notes": ["Our DFT code strained the relaxed crystal, in revPBE+D3."], "structure": {"cell": {"a": 5.352}, "sites": [["Zn", "4a", 0, 0, 0], ["S", "4c", 0.25, 0.25, 0.25]], "relaxed_in": "revPBE+D3", "starting_structure": "a measured one from the Crystallography Open Database"}, "values": {"bulk_modulus_in_GPa": 78, "shear_modulus_in_GPa": 32, "Young's_modulus_in_GPa": 84}, "notes_on_the_results": {"notes": ["Elastic constants in GPa (atoms relaxed under strains of about 1%): C₁₁ = 103, C₁₂ = 65.7, C₄₄ = 46.0.", "A polycrystal, by Hill's mean: bulk modulus 78.0 GPa, shear modulus 31.9 GPa, Young's modulus 84.2 GPa, Poisson's ratio 0.32."]}, "run_times": {"this_calculation": ["Our DFT code, revPBE+D3 relaxation in a fixed cell for the elastic constants, 2 runs (2 atoms, 8×8×8 k-mesh, 3 steps): 7 s each on 4 vCPUs (Intel Xeon)."]}}